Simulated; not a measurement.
{"formula": "WMn2B", "space_group": "Cmcm", "property": "relaxed structure and formation energy", "method": {"name": "r²SCAN", "program": "dft", "known_error": "On magnetic metals in our tests, it missed measured formation enthalpies by 0.08 eV per atom and volumes by 2% on average. Its competing phases and elements may have used one too. Put on one zero, their energies agreed within 0.13 meV per atom in nine of ten, but about one magnetic run in fifty ended in another state."}, "notes": ["A learned potential took the relaxation's first steps, and DFT finished it. No distortion of lower symmetry was looked for, except any that an order of spins or orbitals brings, so the crystal may be unstable against one.", "The values with spin–orbit coupling rest on a further run, with no atom moved and the spins started along c. All the others leave it out.", "The hull is built from a list of measured and predicted phases of these elements, in the same method. Most of those were relaxed by a learned potential and then loosely by DFT, which in a few left the potential's cell as it was.", "In our tests the cohesive energies of 22 transition metals missed by 0.4 eV per atom on average, and a compound carries its elements' errors in proportion.", "The states at the Fermi level are averaged over about 0.1 eV.", "The formation energy is relative to bcc W, antiferromagnetic δ-Mn (lower in r²SCAN than its usual form) and α-rhombohedral B.", "Our list of phases has no other structure of this formula, so none was compared.", "r²SCAN can give a metal moments that are too large, or that the real one lacks, and can choose the wrong order."], "structure": {"cell": {"a": 3.09, "b": 8.541, "c": 6.559}, "sites": [["W", "4c", 0, 0.058, 0.25], ["Mn", "8f", 0, 0.3538, 0.0538], ["B", "4c", 0, 0.7672, 0.25]], "relaxed_in": "r²SCAN", "before_relaxation": {"source": "a calculated one, made by putting other elements into a structure from the Materials Project or the Crystallography Open Database and relaxing it with the learned potential PET-OMat", "space_group": "Cmcm", "cell": {"a": 2.934, "b": 8.662, "c": 6.668}, "sites": [["W", "4c", 0, 0.0597, 0.25], ["Mn", "8f", 0, 0.3544, 0.0536], ["B", "4c", 0, 0.7686, 0.25]]}}, "values": {"formation_energy_eV_per_atom": -0.201, "energy_above_hull_meV_per_atom": 68, "cohesive_energy_eV_per_atom": 5.36, "band_gap_eV": 0.0, "states_at_fermi_level_per_eV_per_atom": 0.47, "unenhanced_sommerfeld_coefficient_mJ_per_K2_per_mol_of_atoms": 1.1, "density_g_per_cm3": 11.68, "volume_Å3_per_atom": 10.82, "magnetic_order": "antiferromagnetic", "kind_of_order_is_decided_in_this_method": true, "net_moment_μB_per_formula_unit": 0.0, "formation_energy_with_spin_orbit_eV_per_atom": -0.193, "band_gap_with_spin_orbit_eV": 0.0, "states_at_fermi_level_with_spin_orbit_per_eV_per_atom": 0.47, "dimensions_of_bonding": 3, "is_polar": false, "nearest_neighbours_Å": {"Mn–B": 2.14, "W–B": 2.36}, "neighbours": {"W": "3 B (2 at 2.36 and 1 at 2.48 Å), 10 Mn (4 at 2.63, 4 at 2.66 and 2 at 2.83 Å) and 2 W at 3.09 Å", "Mn": "3 B (2 at 2.14 and 1 at 2.24 Å), 4 Mn (2 at 2.46, 1 at 2.57 and 1 at 2.60 Å) and 5 W (2 at 2.63, 2 at 2.66 and 1 at 2.83 Å)", "B": "6 Mn (4 at 2.14 and 2 at 2.24 Å) and 3 W (2 at 2.36 and 1 at 2.48 Å)"}, "lowest_mixture_of_other_formulas": [{"formula": "W2MnB2", "space_group": "P4/mbm", "share_of_atoms": 0.625, "formation_energy_eV_per_atom": -0.431, "structure_is_from": "the Materials Project"}, {"formula": "Mn", "share_of_atoms": 0.375}], "energy_above_that_mixture_meV_per_atom": 68}, "run_times": {"relaxation_and_ground_state": ["r²SCAN single point, 8 runs (8 atoms): from 11 s (120 k-points, spin-polarised) to 27 s (600 k-points, spin-polarised, light settings) on 4 vCPUs (AMD EPYC), summing to 2.5 min.", "r²SCAN single point, 14 runs (spin-polarised): from 7 s (8 atoms, 432 k-points, light settings) to 20 s (16 atoms, 288 k-points, light settings) on 16 vCPUs (AMD EPYC), summing to 3.1 min.", "r²SCAN relaxation, 8 runs: from 6 s (8 atoms, 432 k-points, 2 steps) to 43 s (16 atoms, 240 k-points, spin-polarised, 8 steps) on 16 vCPUs (AMD EPYC), summing to 2.7 min.", "r²SCAN single point (8 atoms, 432 k-points, spin-polarised, light settings): 37 s on 4 vCPUs (AMD EPYC).", "r²SCAN single point with band energies (16 atoms, 520 k-points, bands at 244 k-points, spin-polarised): 32 s on 16 vCPUs (AMD EPYC).", "r²SCAN single point with density of states (16 atoms, 180 k-points, 1,440-point k-mesh for the density of states, spin-polarised): 22 s on 16 vCPUs (AMD EPYC).", "r²SCAN+SOC single point with density of states (16 atoms, 180 k-points, 1,440-point k-mesh for the density of states): 8.3 min on 16 vCPUs (AMD EPYC).", "Together these used 4.2 vCPU-hours."]}}